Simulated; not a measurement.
{"formula": "Sr2YAlS5", "space_group": "Cmc2_1", "property": "dielectric response", "method": {"name": "r²SCAN perturbation theory, at 0 K", "program": "dft", "known_error": "In our tests against measurements, in r²SCAN, electronic permittivities of main-group and closed-shell compounds were typically 4% too high (65 crystals), and static ones under 20 were 4% off (85, mostly measured at room temperature)."}, "notes": ["The indices and the reflectance, at normal incidence, hold well below the gap and above the vibrations, and the polarisability is by Clausius and Mossotti's relation. A single permittivity is a mean over directions, and the single index and the reflectance follow from the mean electronic permittivity. The principal indices are listed lowest first, and the birefringence is their spread.", "Tensors have x along a and y in the plane of a and b, and a Born tensor is that of the atom at its site's listed position, with a row for each direction of the field. An element's sites are numbered in the structure's order.", "The listed frequencies are harmonic, at Γ and transverse, with each degenerate set given once. Stability away from Γ wasn't calculated.", "The static permittivity is for a cell that keeps its shape, so it leaves out any part from a piezoelectric strain.", "The remaining notes are on the crystal's structure and ground state.", "The gap in r²SCAN is typically 20 to 30% too narrow, by our tests."], "values": {"static_permittivity": 12.1, "electronic_permittivity": 4.84, "ionic_permittivity": 7.22, "refractive_index": 2.2, "principal_refractive_indices": [2.172, 2.192, 2.236], "birefringence": 0.065, "reflectance_below_the_gap": 0.141, "electronic_polarisability_Å3_per_formula_unit": 29.0, "static_permittivity_tensor": [[11.7, 0, 0], [0, 12.6, 0], [0, 0, 11.9]], "electronic_permittivity_tensor": [[5.0, 0, 0], [0, 4.81, 0], [0, 0, 4.72]], "born_charges_e": [{"site": "Sr1", "mean": 2.53, "tensor": [[2.38, 0, 0], [0, 2.44, 0.25], [0, 0.27, 2.77]]}, {"site": "Sr2", "mean": 2.59, "tensor": [[2.57, 0, 0], [0, 2.6, -0.16], [0, 0.14, 2.61]]}, {"site": "Y", "mean": 3.45, "tensor": [[4.11, 0, 0], [0, 3.39, -0.31], [0, -0.3, 2.84]]}, {"site": "Al", "mean": 2.46, "tensor": [[2.86, 0, 0], [0, 2.47, 0.16], [0, 0.28, 2.04]]}, {"site": "S1", "mean": -2.03, "tensor": [[-2.58, 0, 0], [0, -2.09, -0.02], [0, 0, -1.41]]}, {"site": "S2", "mean": -2.41, "tensor": [[-3.04, 0, 0], [0, -1.65, 0.11], [0, 0.08, -2.54]]}, {"site": "S3", "mean": -2.2, "tensor": [[-2.34, 0, 0], [0, -2.17, -0.12], [0, -0.2, -2.08]]}, {"site": "S4", "mean": -2.37, "tensor": [[-2.11, 0, 0], [0, -2.74, -0.11], [0, -0.1, -2.27]]}, {"site": "S5", "mean": -2.02, "tensor": [[-1.86, 0, 0], [0, -2.25, 0.07], [0, 0.11, -1.96]]}], "infrared_active_frequencies_cm-1": [54, 62, 64, 82, 89, 91, 101, 104, 104, 111, 116, 123, 131, 132, 142, 156, 165, 175, 180, 184, 195, 202, 205, 210, 221, 226, 229, 230, 236, 265, 270, 270, 294, 298, 302, 315, 316, 357, 403, 405, 496, 515], "permittivity_that_each_adds": [0.51, 0.06, 0.01, 0.76, 0.05, 0.04, 0.59, 0.0, 0.2, 0.01, 0.19, 0.2, 0.25, 0.01, 0.06, 0.03, 0.04, 0.16, 0.11, 0.04, 0.24, 0.06, 0.14, 0.83, 0.39, 0.2, 0.22, 0.45, 0.49, 0.02, 0.1, 0.13, 0.08, 0.0, 0.0, 0.0, 0.03, 0.28, 0.13, 0.02, 0.08, 0.01], "other_optical_frequencies_cm-1": [71, 82, 84, 139, 182, 193, 209, 236, 356], "highest_polar_longitudinal_frequency_cm-1": 519}, "structure": {"cell": {"a": 3.943, "b": 17.657, "c": 12.423}, "sites": [["Sr", "4a", 0, 0.1146, 0], ["Sr", "4a", 0, 0.1262, 0.3548], ["Y", "4a", 0, 0.2066, 0.6523], ["Al", "4a", 0, 0.4437, 0.253], ["S", "4a", 0, 0.0427, 0.6549], ["S", "4a", 0, 0.2935, 0.0056], ["S", "4a", 0, 0.3196, 0.3066], ["S", "4a", 0, 0.3547, 0.6745], ["S", "4a", 0, 0.4975, 0.9086]], "relaxed_in": "r²SCAN", "starting_structure": "a calculated one from the Alexandria database"}, "ground_state": {"method": "r²SCAN", "program": "dft", "energy_above_hull_meV_per_atom": 20, "magnetic_order": "none"}, "notes_on_the_results": {"notes": ["Of the 7.22 that the ions add to the mean permittivity, 0.83 comes from the vibration at 210 cm⁻¹ (kinetic energy 84% S), 0.76 from that at 82 cm⁻¹ (43% Sr, 32% S and 20% Y) and 0.59 from that at 101 cm⁻¹ (46% S, 33% Sr and 14% Al). The lowest vibration that adds 0.1 or more is at 54 cm⁻¹ (39% S, 32% Sr and 23% Y), and adds 0.51. The polar vibrations' mean frequency, weighted by what each adds and taken over inverse squares, is 118 cm⁻¹.", "The lowest optical vibration's kinetic energy is 39% S, 32% Sr and 23% Y, and the highest one's 63% Al and 37% S."]}, "run_times": {"this_property": ["r²SCAN DFPT Γ-point phonons, permittivity and Born charges with their ground state (18 atoms, 40 k-points, further k-points of its own for the field's response): 80 s on 16 vCPUs (AMD EPYC)."]}}